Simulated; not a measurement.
{"formula": "K2RhF6", "space_group": "P-3m1", "property": "relaxed structure and formation energy", "method": {"name": "r²SCAN", "program": "dft", "known_error": "On oxides and halides in our tests, it missed measured formation enthalpies by 0.07 eV per atom and volumes by 1% on average. Its competing phases and elements may have used one too. Put on one zero, their energies agreed within 0.13 meV per atom in nine of ten, but about one magnetic run in fifty ended in another state."}, "notes": ["A learned potential took the relaxation's first steps, and DFT finished it. No distortion of lower symmetry was looked for, except any that an order of spins or orbitals brings, so the crystal may be unstable against one.", "The hull is built from a list of measured and predicted phases of these elements, in the same method. Most of those were relaxed by a learned potential and then loosely by DFT, which in a few left the potential's cell as it was.", "In our tests the cohesive energies of 22 transition metals missed by 0.4 eV per atom on average, and a compound carries its elements' errors in proportion.", "The formation energy is relative to bcc K, fcc Rh and F₂ molecules.", "Its gap is called direct or indirect in the zone of the magnetic cell, which is twice as large as the crystal's primitive cell and folds its bands.", "The calculation leaves out spin–orbit coupling, which is strong on Rh, and can change or remove the moments, and with them the order and any gap.", "r²SCAN can choose the wrong magnetic order, or give one to a crystal that really has none."], "caution": "Some of these results are doubtful; see the notes after them.", "values": {"formation_energy_eV_per_atom": -2.457, "energy_above_hull_meV_per_atom": 0, "cohesive_energy_eV_per_atom": 3.84, "band_gap_eV": 0.42, "gap_is_direct": false, "least_direct_gap_eV": 0.53, "density_g_per_cm3": 3.76, "volume_Å3_per_atom": 14.49, "magnetic_order": "antiferromagnetic", "kind_of_order_is_decided_in_this_method": true, "net_moment_μB_per_formula_unit": 0.0, "dimensions_of_bonding": 3, "is_polar": false, "nearest_neighbours_Å": {"Rh–F": 1.92, "K–F": 2.81}, "neighbours": {"K": "12 F (3 at 2.81, 6 at 2.87 and 3 at 2.92 Å) [KF₁₂ anticuboctahedron]", "Rh": "6 F at 1.92 Å [RhF₆ octahedron]", "F": "1 Rh at 1.92 Å and 4 K (1 at 2.81, 2 at 2.87 and 1 at 2.92 Å)"}, "shortest_distances_of_other_pairs_Å": {"K–Rh": 3.55, "K–K": 3.84}, "lowest_mixture_of_other_formulas": [{"formula": "K3RhF6", "space_group": "P2_1/c", "share_of_atoms": 0.556, "formation_energy_eV_per_atom": -2.639, "structure_is_by_analogy": true}, {"formula": "KRhF6", "space_group": "R-3", "share_of_atoms": 0.444, "formation_energy_eV_per_atom": -2.065, "structure_is_from": "the Materials Project"}], "energy_above_that_mixture_meV_per_atom": -74}, "structure": {"cell": {"a": 5.716, "c": 4.61}, "sites": [["K", "2d", "1/3", "2/3", 0.286], ["Rh", "1a", 0, 0, 0], ["F", "6i", 0.1618, 0.8382, 0.7707]], "relaxed_in": "r²SCAN", "before_relaxation": {"source": "a calculated one from the Materials Project", "space_group": "P-3m1", "cell": {"a": 5.695, "c": 4.607}, "sites": [["K", "2d", "1/3", "2/3", 0.288], ["Rh", "1a", 0, 0, 0], ["F", "6i", 0.1629, 0.8371, 0.7705]]}}, "notes_on_the_results": {"notes": ["In a separate calculation of its elastic constants at 0 K, a strain lowered the structure's energy, so it came out mechanically unstable. These values are for it undistorted.", "Learned potentials relaxed some other structures of this formula and put them higher, and DFT didn't calculate them, so one may still be lower. The nearest are in space groups I4/mmm and P4_2/mnm, and are estimated to lie about 25 and 50 meV per atom higher.", "The relaxed crystal is itself among the listed phases, one from the Materials Project, and the Materials Project or the COD lists a sample in its space group.", "Without a U, the gap in r²SCAN of a compound with moments on an open d shell can be several times too narrow."]}, "run_times": {"relaxation_and_ground_state": ["r²SCAN single point, 8 runs: from 5 s (9 atoms, 80 k-points, spin-polarised) to 12 s (18 atoms, 100 k-points, spin-polarised, light settings) on 4 vCPUs (AMD EPYC), summing to 70 s.", "r²SCAN single point, 3 runs (18 atoms, spin-polarised): from 9 s (90 k-points, light settings) to 10 s (144 k-points, light settings) on 16 vCPUs, summing to 28 s.", "r²SCAN relaxation (9 atoms, 175 k-points, spin-polarised, 6 steps): 7 s on 16 vCPUs (AMD EPYC).", "r²SCAN single point with band energies, 2 runs (18 atoms, 192 k-points, spin-polarised): 11 s (bands at 34 k-points) and 20 s (bands at 68 k-points) on 16 vCPUs (AMD EPYC).", "Together these used 22 vCPU-minutes."]}}